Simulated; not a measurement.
{"formula": "La3Ga5O12", "space_group": "Ia-3d", "property": "Raman spectrum", "method": {"name": "harmonic modes at Γ, from force constants and Born charges by perturbation theory in r²SCAN", "program": "The DFT code, with our own scripts for the modes and their symmetries", "known_error": "In our tests on 40 insulators, half of 110 measured Raman lines were met within 1.4%, and nine in ten within 7%."}, "notes": ["Only a few kinds of bond are examined in naming a mode's motion, so it may also stretch others.", "The remaining notes are on the crystal's structure and ground state.", "The gap in r²SCAN is typically 20 to 30% too narrow, by our tests."], "values": {"lines_allowed_by_symmetry": 25, "strongest_line_cm-1": null, "strongest_line_percent_of_area": null, "strongest_line_efficiency_1e-9_per_cm_per_sr": null, "total_efficiency_1e-9_per_cm_per_sr": null, "lines": [{"frequency_cm-1": 102, "symmetry": "T2g", "kinetic_energy_and_motion": "La 84%"}, {"frequency_cm-1": 108, "symmetry": "Eg", "kinetic_energy_and_motion": "La 62%, Ga 26%"}, {"frequency_cm-1": 157, "symmetry": "T2g", "kinetic_energy_and_motion": "Ga 50%, La 39%"}, {"frequency_cm-1": 169, "symmetry": "T2g", "kinetic_energy_and_motion": "Ga 58%, La 22%, O 21%"}, {"frequency_cm-1": 175, "symmetry": "T2g", "kinetic_energy_and_motion": "La 46%, Ga 35%, O 19%"}, {"frequency_cm-1": 230, "symmetry": "T2g", "kinetic_energy_and_motion": "Ga 61%, O 37%"}, {"frequency_cm-1": 254, "symmetry": "Eg", "kinetic_energy_and_motion": "Ga 35%, La 33%, O 32%"}, {"frequency_cm-1": 266, "symmetry": "T2g", "kinetic_energy_and_motion": "O 82%"}, {"frequency_cm-1": 283, "symmetry": "Eg", "kinetic_energy_and_motion": "O 99%"}, {"frequency_cm-1": 328, "symmetry": "A1g", "kinetic_energy_and_motion": "O 100%"}, {"frequency_cm-1": 333, "symmetry": "Eg", "kinetic_energy_and_motion": "O 88%"}, {"frequency_cm-1": 334, "symmetry": "T2g", "kinetic_energy_and_motion": "O 87%"}, {"frequency_cm-1": 338, "symmetry": "T2g", "kinetic_energy_and_motion": "O 92%"}, {"frequency_cm-1": 388, "symmetry": "Eg", "kinetic_energy_and_motion": "O 84%, Ga 16%"}, {"frequency_cm-1": 393, "symmetry": "T2g", "kinetic_energy_and_motion": "O 95%"}, {"frequency_cm-1": 464, "symmetry": "T2g", "kinetic_energy_and_motion": "O 97%"}, {"frequency_cm-1": 471, "symmetry": "Eg", "kinetic_energy_and_motion": "O 99%"}, {"frequency_cm-1": 479, "symmetry": "T2g", "kinetic_energy_and_motion": "O 86%; stretches Ga–O"}, {"frequency_cm-1": 506, "symmetry": "A1g", "kinetic_energy_and_motion": "O 100%"}, {"frequency_cm-1": 541, "symmetry": "T2g", "kinetic_energy_and_motion": "O 87%; stretches Ga–O"}, {"frequency_cm-1": 561, "symmetry": "T2g", "kinetic_energy_and_motion": "O 92%; stretches Ga–O"}, {"frequency_cm-1": 579, "symmetry": "Eg", "kinetic_energy_and_motion": "O 86%; stretches Ga–O"}, {"frequency_cm-1": 644, "symmetry": "Eg", "kinetic_energy_and_motion": "O 100%; stretches Ga–O"}, {"frequency_cm-1": 695, "symmetry": "T2g", "kinetic_energy_and_motion": "O 89%; stretches Ga–O"}, {"frequency_cm-1": 698, "symmetry": "A1g", "kinetic_energy_and_motion": "O 100%; stretches Ga–O"}], "optical_modes_by_where_symmetry_allows_them": {"Raman": "3A1g + 8Eg + 14T2g", "infrared": "17T1u", "neither Raman nor infrared": "5A1u + 5A2g + 5A2u + 10Eu + 14T1g + 16T2u"}, "mean_electronic_permittivity": 3.99}, "structure": {"cell": {"a": 12.662}, "sites": [["La", "24c", 0.125, 0, 0.25], ["Ga", "16a", 0, 0, 0], ["Ga", "24d", 0.375, 0, 0.25], ["O", "96h", 0.0314, 0.0498, 0.6478]], "relaxed_in": "r²SCAN", "starting_structure": "a calculated one from the Materials Project"}, "ground_state": {"method": "r²SCAN", "program": "dft", "energy_above_hull_meV_per_atom": 0, "magnetic_order": "none"}, "notes_on_the_results": {"notes": ["The lines' areas aren't calculated. They are calculated only for cells of up to 600 valence electrons, semicore shells included, and this one has 680.", "A separate calculation of its harmonic spectrum, by frozen waves, found no imaginary mode at its own wavevectors."]}, "run_times": {"this_property": ["r²SCAN DFPT Γ-point phonons, permittivity and Born charges with their ground state (80 atoms, 3×3×3 k-mesh, further k-points of its own for the field's response): 7.0 min on 16 vCPUs (AMD EPYC)."]}}